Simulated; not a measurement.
{"formula": "K5La4Si4O16F", "space_group": "I-4", "property": "dielectric response", "method": {"name": "r²SCAN perturbation theory, at 0 K", "program": "dft", "known_error": "In our tests against measurements, in r²SCAN, electronic permittivities of main-group and closed-shell compounds were typically 4% too high (65 crystals), and static ones under 20 were 4% off (85, mostly measured at room temperature)."}, "notes": ["The indices and the reflectance, at normal incidence, hold well below the gap and above the vibrations, and the polarisability is by Clausius and Mossotti's relation. A single permittivity is a mean over directions, and the single index and the reflectance follow from the mean electronic permittivity. The principal indices are listed lowest first, and the birefringence is their spread.", "Tensors have x along a and y in the plane of a and b, and a Born tensor is that of the atom at its site's listed position, with a row for each direction of the field. An element's sites are numbered in the structure's order.", "The listed frequencies are harmonic, at Γ and transverse, with each degenerate set given once. Stability away from Γ wasn't calculated.", "The static permittivity is for a cell that keeps its shape, so it leaves out any part from a piezoelectric strain.", "The remaining notes are on the crystal's structure and ground state.", "The gap in r²SCAN is typically 20 to 30% too narrow, by our tests."], "structure": {"cell": {"a": 12.515, "c": 5.537}, "sites": [["K", "2a", 0, 0, 0], ["K", "8g", 0.0928, 0.3971, 0.4996], ["La", "8g", 0.1179, 0.8147, 0.5141], ["Si", "8g", 0.1035, 0.2456, 0.0078], ["O", "8g", 0.0364, 0.2062, 0.245], ["O", "8g", 0.0494, 0.199, 0.7608], ["O", "8g", 0.1149, 0.3758, 0.9963], ["O", "8g", 0.1995, 0.7752, 0.9549], ["F", "2b", 0, 0, 0.5]], "relaxed_in": "r²SCAN", "starting_structure": "a calculated one from the Materials Project"}, "values": {"static_permittivity": 12.2, "electronic_permittivity": 3.11, "ionic_permittivity": 9.06, "refractive_index": 1.76, "principal_refractive_indices": [1.762, 1.762, 1.764], "birefringence": 0.003, "reflectance_below_the_gap": 0.076, "electronic_polarisability_Å3_per_formula_unit": 42.7, "static_permittivity_tensor": [[11.1, 0, 0], [0, 11.1, 0], [0, 0, 14.2]], "electronic_permittivity_tensor": [[3.1, 0, 0], [0, 3.1, 0], [0, 0, 3.11]], "born_charges_e": [{"site": "K1", "mean": 1.19, "tensor": [[1.17, 0.02, 0], [-0.02, 1.17, 0], [0, 0, 1.21]]}, {"site": "K2", "mean": 1.2, "tensor": [[1.25, 0.03, 0.01], [0.06, 1.23, -0.01], [0.02, -0.01, 1.13]]}, {"site": "La", "mean": 4.01, "tensor": [[4.4, -0.09, 0.17], [-0.08, 3.82, -0.02], [0.04, 0.01, 3.8]]}, {"site": "Si", "mean": 2.95, "tensor": [[2.75, 0.5, 0.02], [0.39, 2.68, -0.01], [0.12, -0.05, 3.41]]}, {"site": "O1", "mean": -2.11, "tensor": [[-2.46, -0.09, 0.58], [-0.08, -1.41, 0.39], [0.55, 0.42, -2.44]]}, {"site": "O2", "mean": -2.1, "tensor": [[-2.32, -0.09, -0.39], [-0.05, -1.43, -0.44], [-0.43, -0.47, -2.55]]}, {"site": "O3", "mean": -1.9, "tensor": [[-2.09, -0.24, 0.02], [-0.22, -2.18, 0.03], [0.01, 0.07, -1.43]]}, {"site": "O4", "mean": -2.0, "tensor": [[-1.89, 0.17, -0.26], [0.15, -2.12, 0], [-0.28, 0.01, -1.98]]}, {"site": "F", "mean": -1.43, "tensor": [[-1.65, -0.05, 0], [0.05, -1.65, 0], [0, 0, -0.99]]}], "infrared_active_frequencies_cm-1": [87, 95, 113, 116, 123, 135, 137, 138, 148, 151, 159, 161, 174, 179, 188, 190, 203, 208, 212, 216, 226, 229, 238, 240, 259, 276, 348, 360, 393, 426, 483, 493, 501, 512, 531, 546, 839, 840, 876, 879, 896, 901, 928, 939], "permittivity_that_each_adds": [0.01, 0.22, 0.07, 0.75, 0.06, 1.01, 0.14, 0.28, 0.0, 0.3, 0.31, 0.29, 0.29, 0.06, 2.3, 0.02, 0.64, 0.02, 0.03, 0.01, 0.62, 0.49, 0.01, 0.14, 0.12, 0.02, 0.0, 0.0, 0.0, 0.0, 0.02, 0.2, 0.04, 0.07, 0.0, 0.0, 0.02, 0.0, 0.06, 0.15, 0.06, 0.14, 0.06, 0.0], "other_optical_frequencies_cm-1": [80, 107, 115, 131, 150, 157, 170, 187, 203, 213, 230, 234, 356, 387, 488, 507, 531, 838, 876, 897, 927], "highest_polar_longitudinal_frequency_cm-1": 982}, "ground_state": {"method": "r²SCAN", "program": "dft", "energy_above_hull_meV_per_atom": 0, "magnetic_order": "none"}, "notes_on_the_results": {"notes": ["Of the 9.06 that the ions add to the mean permittivity, 2.30 comes from the vibration at 188 cm⁻¹ (kinetic energy 40% O, 34% La and 12% K), 1.01 from that at 135 cm⁻¹ (51% K and 42% O) and 0.75 from that at 116 cm⁻¹ (48% K, 28% La and 21% O). The lowest vibration that adds 0.1 or more is at 95 cm⁻¹ (69% La and 19% O), and adds 0.22. The polar vibrations' mean frequency, weighted by what each adds and taken over inverse squares, is 166 cm⁻¹.", "The lowest optical vibration's kinetic energy is 70% La and 27% O, and the highest one's 56% O and 44% Si."]}, "run_times": {"this_property": ["r²SCAN DFPT Γ-point phonons, permittivity and Born charges with their ground state (30 atoms, 24 k-points, further k-points of its own for the field's response): 75 s on 16 vCPUs (AMD EPYC)."]}}